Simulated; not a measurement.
{"formula": "Ba3SrRu2O9", "space_group": "P-3m1", "property": "lattice thermal conductivity", "of": {"temperature_K": 300}, "method": {"name": "the phonons' Boltzmann equation with three-phonon, four-phonon and isotope scattering but none by spins, and wave-like tunnelling between branches, on forces from r²SCAN", "program": "The DFT code, phono3py 4.13 and FourPhonon 1.3, with our own scripts for the force constants", "known_error": "In our test of r²SCAN near 300 K on 44 crystals that are bonded in three dimensions, it lay typically 13% above single crystals' measured values and 50% above polycrystals', and one in ten was off by a factor of 2. None of those was a metal or a magnet, or held hydrogen."}, "notes": ["The crystal is taken as perfectly ordered, and any mixing of its elements on one kind of site, as in a solid solution, would usually lower the conductivity, and greatly if their masses differ widely.", "The conductivity is a mean over directions, for the perfect lattice as it is at 0 K, whether or not that survives to this temperature.", "The force constants were fitted to the forces in 84 randomly displaced supercells, with Born charges found by perturbation theory with PBEsol+U, on the crystal as relaxed in that, with a U of 3.5 eV on Ru.", "The forces are those of the antiferromagnetic state that was calculated, at 0 K. Heat that the spins carry is left out, and so is their scattering of phonons. That scattering would lower the lattice's part, above all where the spins are disordered. In our test at 300 K, MnF₂, MnO and MnTe, and NiO and Fe₂O₃ with a U, came out at 0.7 to 1.4 times their measured conductivities, but Cr₂O₃ at 3.4 times.", "The strongest bonds set the cubic forces' share, which says little of a loosely held atom.", "The carriers' medians are weighted by the heat that each mode carries, and that of the free path needn't be the product of the other two. These medians follow whichever modes still carry the heat, so more scattering can raise them.", "Branches are counted from the lowest at each wavevector.", "The phonons' mesh has 567 wavevectors, and a listed mode's share of the heat is that of all its equivalent wavevectors together. The modes nearest Γ also stand for the longer waves that the mesh misses, so their shares, and those of the lowest frequencies, depend on the mesh.", "Tunnelling between branches is in the conductivity, and is left out of the shares of the heat and of the medians.", "An element's sites are numbered in the order in which the structure lists them.", "The heat capacity and the diffusivity too are the vibrations' alone.", "Wavevectors q are in the reciprocal axes of the conventional cell.", "The remaining notes are on the crystal's structure and ground state.", "r²SCAN can choose the wrong magnetic order, or give one to a crystal that really has none."], "caution": "The crystal's structure or ground state is in some doubt; see the notes after the results.", "structure": {"cell": {"a": 5.868, "c": 7.411}, "sites": [["Ba", "1a", 0, 0, 0], ["Ba", "2d", "1/3", "2/3", 0.3112], ["Sr", "1b", 0, 0, 0.5], ["Ru", "2d", "1/3", "2/3", 0.8428], ["O", "3e", 0.5, 0, 0], ["O", "6i", 0.1813, 0.8187, 0.6985]], "relaxed_in": "r²SCAN", "starting_structure": "a calculated one from the Alexandria database"}, "values": {"conductivity_W_per_m_K": 2.1, "conductivity_by_axis_W_per_m_K": {"a": 2.3, "b": 2.3, "c": 1.7}, "isotopically_pure_conductivity_W_per_m_K": 2.1, "conductivity_in_100_nm_grains_W_per_m_K": 1.8, "conductivity_by_axis_within_one_100_nm_grain_W_per_m_K": {"a": 2.0, "b": 2.0, "c": 1.5}, "frequency_below_which_heat_is_carried_in_100_nm_grains_cm-1": {"50%": 72, "90%": 300}, "percent_of_heat_by_the_lowest_three_branches_in_100_nm_grains": 50, "lattice_thermal_diffusivity_mm2_per_s": 0.91, "isochoric_heat_capacity_MJ_per_m3_K": 2.32, "heat_carriers": {"median_free_path_nm": 7.2, "median_speed_km_per_s": 2.4, "median_lifetime_ps": 3.5, "percent_of_heat_capacity_that_carries_half_the_heat": 1.3}, "frequency_below_which_heat_is_carried_cm-1": {"50%": 56, "90%": 256}, "percent_of_heat_by_frequency_cm-1": {"0 to 50": 43, "50 to 100": 22, "100 to 150": 12, "150 to 200": 8, "200 to 250": 5, "250 to 300": 2, "300 to 350": 3, "350 to 400": 2, "over 400": 3}, "percent_of_heat_by_branch": {"1": 20, "2": 18, "3": 21, "4": 1, "5": 1, "6": 1, "7 to 45": 38}, "modes_that_carry_the_most_heat": [{"branch": 3, "at": "q = (1/9, 0, 0)", "equivalent_wavevectors": 6, "frequency_cm-1": 41, "speed_km_per_s": 5.4, "lifetime_ps": 16, "percent_of_heat": 9.9}, {"branch": 2, "at": "q = (1/9, 0, 0)", "equivalent_wavevectors": 6, "frequency_cm-1": 25, "speed_km_per_s": 3.3, "lifetime_ps": 19, "percent_of_heat": 4.6}, {"branch": 1, "at": "q = (1/9, 0, 0)", "equivalent_wavevectors": 6, "frequency_cm-1": 23, "speed_km_per_s": 3.2, "lifetime_ps": 14, "percent_of_heat": 3.1}, {"branch": 3, "at": "q = (0, 1/9, 1/7)", "equivalent_wavevectors": 6, "frequency_cm-1": 53, "speed_km_per_s": 4.5, "lifetime_ps": 8.4, "percent_of_heat": 3.0}, {"branch": 3, "at": "q = (1/9, 0, 1/7)", "equivalent_wavevectors": 6, "frequency_cm-1": 50, "speed_km_per_s": 4.5, "lifetime_ps": 7.5, "percent_of_heat": 2.7}, {"branch": 3, "at": "q = (0, 0, 1/7)", "equivalent_wavevectors": 2, "frequency_cm-1": 27, "speed_km_per_s": 3.9, "lifetime_ps": 18, "percent_of_heat": 1.9}, {"branch": 1, "at": "q = (1/9, 0, 1/7)", "equivalent_wavevectors": 6, "frequency_cm-1": 24, "speed_km_per_s": 2.6, "lifetime_ps": 14, "percent_of_heat": 1.8}, {"branch": 2, "at": "q = (1/9, 0, 1/7)", "equivalent_wavevectors": 6, "frequency_cm-1": 34, "speed_km_per_s": 3.1, "lifetime_ps": 10, "percent_of_heat": 1.8}], "heat_capacity_weighted_anharmonic_linewidth_percent_of_frequency": 3.5, "cubic_forces_at_classical_thermal_displacements_percent_of_harmonic": 15, "four_phonon_percent_of_heat_carrying_phonons_scattering": 13, "tunnelling_percent_of_conductivity": 19}, "ground_state": {"method": "r²SCAN", "program": "dft", "energy_above_hull_meV_per_atom": 0, "magnetic_order": "antiferromagnetic"}, "notes_on_the_results": {"notes": ["The conductivity would be 15% higher without four-phonon scattering, and 1% lower in the relaxation-time approximation.", "Our own correction for the longest sound waves, which phono3py's mesh samples poorly, gives 11% of the conductivity.", "The grains' walls are taken to scatter every phonon. The conductivity in grains includes 0.40 W/(m K) of tunnelling, which was calculated again with the walls' scattering added to the modes' widths. The values by axis within one grain include tunnelling.", "Tunnelling isn't calculated again for the mean values without four-phonon scattering and with one isotope of each element, but is held at 0.40 W/(m K).", "By the fitted force constants, the lowest optical mode at Γ is 80 cm⁻¹, moving the atoms mostly perpendicular to c, with 100% of its kinetic energy on O (67% on O2 and 33% on O1); and the lowest mode of the waves that double the cell, at A, is 42 cm⁻¹, with 66% of its kinetic energy on O (56% on O2 and 10% on O1) and 25% on Ba (16% on Ba1). A mode can be low because its atoms are heavy, so these shares needn't show which atom is held most loosely. But a separate calculation by frozen waves gave 29 cm⁻¹ for the lowest mode of the waves that double the cell. So at least one of the two calculations is off there, and the conductivity may be too.", "A separate calculation of its harmonic spectrum, by frozen waves, found no imaginary mode at its own wavevectors.", "The remaining notes are on the crystal's structure and ground state.", "Without a U, the gap in r²SCAN of a compound with moments on an open d shell can be several times too narrow.", "The ground state leaves out spin–orbit coupling, which is strong on Ru, and can change or remove the moments, and with them the order and any gap."]}, "run_times": {"this_property": ["Drawing of randomly displaced supercells: 1 s on 4 vCPUs (AMD EPYC).", "r²SCAN single point, 88 runs (spin-polarised): from 9 s (60 atoms, 6 k-points) to 70 s (75 atoms, 9 k-points) on 16 vCPUs, summing to 46 min.", "PBEsol+U single point, 2 runs (15 atoms, spin-polarised): 13 s (48 k-points) and 30 s (240 k-points) on 4 vCPUs (Intel Xeon).", "PBEsol+U relaxation (15 atoms, 48 k-points, spin-polarised, 5 steps): 22 s on 4 vCPUs (Intel Xeon).", "PBEsol+U single point with band energies (15 atoms, 240 k-points, bands at 39 k-points, spin-polarised): 10 s on 16 vCPUs (AMD EPYC).", "PBEsol+U single point with band energies (15 atoms, 240 k-points, bands at 13 k-points, spin-polarised): 40 s on 4 vCPUs (Intel Xeon).", "PBEsol+U DFPT permittivity and Born charges with their ground state (15 atoms, 135 k-points, further k-points of its own for the field's response, spin-polarised): 49 s on 16 vCPUs (Intel Xeon).", "phono3py and FourPhonon, phonon Boltzmann transport with three-phonon scattering and randomly sampled four-phonon processes, after a fit of force constants to given forces (15 atoms, 567 three-phonon q-points): 3.9 min on 16 vCPUs (Intel Xeon).", "Together these used 14 vCPU-hours."]}}